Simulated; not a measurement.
{"formula": "Sr2Ag3RuO6", "space_group": "C2/m", "property": "magnetocrystalline anisotropy and orbital moments", "method": {"name": "r²SCAN with spin–orbit coupling, in the projected form, by second variation", "program": "dft", "known_error": "On insulators with first-row d³ or high-spin d⁵ ions in our tests, it missed the measured anisotropy by up to 0.35 meV per magnetic atom. On eight of those in the DFT code, second variation missed by up to 0.13 meV, which was half of that crystal's measured value, and gave the wrong sign for one with a tiny anisotropy. r²SCAN has no unique form for spins that can tilt. On 60 random magnets with small cells, in the DFT code but with older PAW data and coarser k-meshes, the spin–orbit part in its multicollinear form, which we trust less, differed from the projected form's by a median of 21%, and had the other sign for 6. In the projected form, second variation came within 10% of self-consistent runs for 56 of the 58 of those that had both."}, "notes": ["With 4d and 5d ions we have set three insulators against measurements, whose sizes are uncertain by a factor of two or three. For SrRu₂O₆ and NaOsO₃ r²SCAN gave the measured easy axis, but a smaller size, by up to about five times, or fifteen with canting left out. For (NH₄)₂ReF₆, with rubidium standing in for its ammonium, it gave about twice the size that a powder's susceptibility suggests, and the other sign.", "The anisotropy is for 0 K, and includes the dipolar energy. We haven't tested the orbital moments against measurements.", "An element's sites are numbered as they come in the structure.", "The remaining notes are on the crystal's structure and ground state.", "r²SCAN can choose the wrong magnetic order, or give one to a crystal that really has none."], "caution": "Some of these results are doubtful; see the notes after them.", "values": {"anisotropy_constant_MJ_per_m3": 0.038, "anisotropy_energy_meV_per_magnetic_atom": 0.047, "easy_axis": "[1 0 0.04]", "hard_axis": "[0.31 0 1]", "direction_is_clear_of_the_known_error": false, "orbital_moments_μB": {"spins along [1 0 0.04]": {"Ru": -0.014, "O1": 0.0, "O2": 0.004}, "spins along b": {"Ru": -0.014, "O1": 0.006, "O2": 0.001}}}, "structure": {"cell": {"a": 6.035, "b": 10.613, "c": 6.568, "beta": 108.94}, "sites": [["Ag", "2a", 0, 0, 0], ["Ag", "4g", 0, 0.3655, 0], ["Sr", "4h", 0, 0.1672, 0.5], ["Ru", "2d", 0, 0.5, 0.5], ["O", "4i", 0.1653, 0, 0.3272], ["O", "8j", 0.0733, 0.3646, 0.3275]], "relaxed_in": "r²SCAN", "starting_structure": "a calculated one from the Alexandria database"}, "ground_state": {"method": "r²SCAN", "program": "dft", "energy_above_hull_meV_per_atom": 38, "magnetic_order": "antiferromagnetic"}, "notes_on_the_results": {"notes": ["In the calculated order, spins are parallel out to 6.10 Å, and opposed in all of the Ru–Ru pairs at 6.57 Å and in all at 7.34 Å. The real crystal's pattern can be another.", "Spin–orbit coupling is added to the collinear state by second variation. In r²SCAN the spin moments within atomic spheres are Ru ±1.59, O1 ±0.09, O2 ±0.09 μB. Without spin–orbit coupling, and on a rough k-mesh, the gap is about 0.9 eV.", "The easiest direction comes out as [1 0 0.04]. Spins along b cost 0.047 meV per magnetic atom more, and along [0.31 0 1], the hardest, 0.510. The barrier between the first two is K = 0.038 MJ/m³. K is less than semilocal functionals usually miss by in an insulator, so which direction is easier isn't settled.", "In meV per magnetic atom, the energy along b less that along [1 0 0.04] is made of +0.047 from spin–orbit coupling in second variation and +0.000 from the dipolar fields between the atoms (without a sample's shape). Half the change in each element's spin–orbit energy is Ag −0.010, Sr +0.003, Ru +0.059, O −0.002. That splits what two elements cause together equally between them, and would add up to the first part if second order were exact.", "Orbital moments are means over a site's atoms, projected on orthogonalised (Löwdin) atomic orbitals, in second variation, and positive where parallel to the atom's spin.", "The dipolar part is summed over the spin density of the run without spin–orbit coupling. It leaves out each atom's field on itself, taking an atom to be all the points that lie nearest to it.", "In its projected form, r²SCAN sees the spin density only along the direction that is being tested, so a tilt of the spins away from that direction has no exchange field.", "The finest k-mesh has 360 points, with a smearing of 0.05 eV. The directions are compared by their free energies at that smearing. The PAW data and the cutoff, of 594 eV, are the defaults of the DFT code.", "The remaining notes are on the crystal's structure and ground state.", "Without a U, the gap in r²SCAN of a compound with moments on an open d shell can be several times too narrow.", "The ground state leaves out spin–orbit coupling, which is strong on Ru, and can change or remove the moments, and with them the order and any gap."]}, "run_times": {"this_property": ["r²SCAN single point (24 atoms, 45 k-points, spin-polarised): 29 s on 8 vCPUs (Intel Xeon).", "NumPy and SciPy, dipolar sum over the spin density: 14 s on 8 vCPUs (Intel Xeon).", "r²SCAN single point with force-theorem magnetic anisotropy, continued from the converged state (24 atoms, 45 k-points, 360-point k-mesh for the non-self-consistent bands, spin-polarised): 8.1 min on 8 vCPUs (Intel Xeon).", "Together these used 70 vCPU-minutes."]}}